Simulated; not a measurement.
{"formula": "C5H9Br4FeN2", "space_group": "P2_1", "property": "refractive index and optical absorption", "method": {"name": "r²SCAN+rVV10 by independent particles, moved to HSE06's gap, without excitons, local fields, phonons or spin–orbit coupling", "program": "dft", "known_error": "We have no test on magnets, and in our tests on 54 other crystals with direct gaps over 1.2 eV, it missed the refractive index measured below the gap by 3% on average."}, "notes": ["In a magnet one shift for all transitions is crude, and those within an ion's own shell, which colour many such crystals, are missing.", "The onsets share the error of HSE06's gap. In our tests on 44 magnetic insulators of 3d metals, HSE06 missed the measured gap, mostly an edge of absorption, by 0.7 eV on average, and was usually too wide.", "The remaining notes are on the crystal's structure and ground state.", "Without a U, the gap in r²SCAN+rVV10 of a compound with moments on an open d shell can be several times too narrow.", "r²SCAN+rVV10 can choose the wrong magnetic order, or give one to a crystal that really has none."], "caution": "The crystal's structure or ground state is in some doubt; see the notes after the results.", "structure": {"cell": {"a": 6.684, "b": 14.039, "c": 6.483, "beta": 90.06}, "sites": [["N", "2a", 0.0877, 0, 0.46], ["N", "2a", 0.1228, 0.4002, 0.4088], ["H", "2a", 0.0998, 0.0672, 0.1742], ["H", "2a", 0.0264, 0.8753, 0.8787], ["H", "2a", 0.1754, 0.1381, 0.3875], ["H", "2a", 0.2758, 0.2954, 0.248], ["H", "2a", 0.1743, 0.459, 0.7108], ["H", "2a", 0.2952, 0.0057, 0.713], ["H", "2a", 0.336, 0.0464, 0.2927], ["H", "2a", 0.43, 0.386, 0.3522], ["H", "2a", 0.3243, 0.2986, 0.5189], ["Fe", "2a", 0.2385, 0.7069, 0.2294], ["C", "2a", 0.0263, 0.9129, 0.7341], ["C", "2a", 0.0832, 0.4536, 0.5739], ["C", "2a", 0.1814, 0.0673, 0.3194], ["C", "2a", 0.159, 0.9757, 0.6518], ["C", "2a", 0.3, 0.3412, 0.381], ["Br", "2a", 0.1032, 0.2188, 0.8523], ["Br", "2a", 0.2772, 0.6945, 0.586], ["Br", "2a", 0.3988, 0.8462, 0.1173], ["Br", "2a", 0.3687, 0.5681, 0.0775]], "relaxed_in": "r²SCAN+rVV10", "starting_structure": "a measured one from the Crystallography Open Database"}, "values": {"refractive_index_at_long_wavelengths": 1.79, "electronic_permittivity": 3.21, "refractive_index_at_589_nm": 1.86, "refractive_index_at_589_nm_by_polarisation": {"at 31° from a": 1.85, "along b": 1.86, "at 31° from c": 1.89}, "birefringence_at_long_wavelengths": 0.034, "birefringence_at_589_nm": 0.034, "abbe_number": 12, "onset_of_direct_absorption_at_1_per_μm_eV": 3.12, "onset_above_band_gap_eV": 0.0, "onset_of_direct_absorption_at_10_per_μm_eV": 3.43, "direct_absorption_at_589_nm_per_μm": 0, "efficiency_of_an_ideal_solar_cell_0.5_μm_thick_by_direct_absorption_percent": 3.3}, "ground_state": {"method": "r²SCAN+rVV10", "program": "dft", "energy_above_hull_meV_per_atom": 167, "magnetic_order": "antiferromagnetic"}, "notes_on_the_results": {"notes": ["Every transition is moved up by 1.11 eV, which makes the least direct gap 3.12 eV, as in HSE06. That is also its band gap.", "The transition across r²SCAN+rVV10's least direct gap is forbidden or nearly so: its Kane energy 2|p|²/m is under 0.01 eV. The first transition at that point whose mean Kane energy is 1 eV or more lies 2.67 eV higher.", "The polarisations' onsets lie close together: their spread, from where one reaches 1 per μm to where all do, is 0.06 eV.", "Up to 10 eV, the mean ε₂, smoothed by 0.1 eV, has 5 peaks, of which the lowest in energy and the most prominent are 2.4 at 3.7 eV, 1.3 at 5.7 eV, 2.5 at 6.6 eV and 2.7 at 7.5 eV.", "Sunlight (AM1.5G) offers 1.3 mA/cm² above the band gap of 3.12 eV, of which a film 500 nm thick on a mirror, with no reflection at its front, absorbs 1.3. With only the radiative loss of a perfect absorber with that gap, a film's efficiency would be 3.3%.", "The remaining notes are on the crystal's structure and ground state.", "The crystal's relaxation moved far from the starting structure.", "Its volume ends 7% smaller than in the measured structure from which it began. The calculation leaves out thermal and zero-point expansion."]}, "run_times": {"this_property": ["HSE06 single point with band energies (84 atoms, 4 k-points, bands at 6 k-points, spin-polarised): 4.5 min on 32 vCPUs (Intel Xeon).", "r²SCAN+rVV10 single point with independent-particle optics (84 atoms, 32 k-points, 441 bands, k·p interpolation between the k-points, spin-polarised): 10 min on 16 vCPUs (Intel Xeon).", "r²SCAN+rVV10 single point with independent-particle optics (84 atoms, 32 k-points, 1 k-point for the optics, 139 empty bands, spin-polarised): 7.3 min on 16 vCPUs (Intel Xeon).", "Together these used 7.2 vCPU-hours."]}}